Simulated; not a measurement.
{"formula": "Pt7Cu3", "space_group": "C2/m", "property": "Bader charges", "method": {"name": "r²SCAN, with Bader's analysis of the density", "program": "our DFT code", "known_error": "In our tests on over 100 crystals, our DFT code's and VASP's mean charges of an element differed by 0.01 e in the median, and by about 0.3 e at most, in perchlorates, where our DFT code's match a calculation with all the electrons."}, "notes": ["Sites are numbered by element in the order of the structure's list, and are given only where an element's atoms differ by 0.05 e or more.", "A Bader charge is not an oxidation state: in a salt it's usually smaller, and in an alloy it also counts how the atoms share the space.", "Our own script averages the atoms' charges, and gives any maximum of the density on a bond between two like atoms of a non-metal or metalloid to those atoms.", "Electrons between the atoms, as in an electride, count as an atom's unless the density has a maximum there.", "The values leave out spin–orbit coupling."], "values": {"mean_charges_e": {"Pt": -0.2, "Cu": 0.46}, "charges_of_unlike_sites_e": {"Pt1": -0.17, "Pt2": -0.23, "Pt3": -0.23, "Pt4": -0.15, "Cu1": 0.5, "Cu2": 0.44}, "mean_basin_volumes_Å3": {"Pt": 16.1, "Cu": 10.1}}, "structure": {"cell": {"a": 13.896, "b": 3.849, "c": 5.448, "beta": 101.78}, "sites": [["Pt", "2a", 0, 0, 0], ["Pt", "4i", 0.2005, 0, 0.6031], ["Pt", "4i", 0.3972, 0, 0.1997], ["Pt", "4i", 0.4008, 0, 0.7011], ["Cu", "2c", 0, 0, 0.5], ["Cu", "4i", 0.2014, 0, 0.0972]], "relaxed_in": "r²SCAN", "starting_structure": "a calculated one from the Alexandria database"}, "ground_state": {"method": "r²SCAN", "program": "our DFT code", "energy_above_hull_meV_per_atom": 19, "magnetic_order": "none"}, "run_times": {"this_property": ["Our DFT code, r²SCAN single point with Bader charges (10 atoms, 675 k-points): 20 s on 16 vCPUs (AMD EPYC)."]}}